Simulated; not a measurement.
{"formula": "K2Sc2HfSe6", "space_group": "C2/m", "property": "effective masses", "method": {"name": "r²SCAN+rVV10 without spin–orbit coupling or phonons, as the bare bands' conductivity masses, averaged over each edge's carriers at 300 K", "program": "The DFT code and BoltzTraP2 26.3.1", "known_error": "In our tests against HSE06 with spin–orbit coupling, r²SCAN's mean masses were 8% off for the electrons of 12 semiconductors and 13% off for the holes of nine, which were mostly too light."}, "notes": ["A carrier's mass is the harmonic mean over directions.", "The distance to the next band is the least at one k-point, among the states within 0.1 eV of the edge.", "Coordinates of k are in the reciprocal axes of the conventional cell.", "The remaining notes are on the crystal's structure and ground state.", "The gap in r²SCAN+rVV10 is typically 20 to 30% too narrow, by our tests.", "With spin–orbit coupling a gap in r²SCAN+rVV10 is usually too narrow, so it needn't be nearer the real one than the gap without."], "values": {"electron_mass_mₑ": 0.71, "electron_masses_by_direction_mₑ": {"along b": 0.51, "at 2° from a": 0.58, "at 2° from the normal to the ab plane": 1.8}, "electron_density_of_states_mass_mₑ": 1.9, "effective_density_of_conduction_states_at_300_K_per_cm3": 6.3e+19, "conduction_bottom_at": "zone-boundary point k = (0, 1, 0)", "distance_to_the_next_conduction_band_eV": 0.23, "hole_mass_mₑ": 0.54, "hole_masses_by_direction_mₑ": {"along a": 0.37, "along b": 0.37, "normal to the ab plane": 11}, "hole_density_of_states_mass_mₑ": 1.4, "effective_density_of_valence_states_at_300_K_per_cm3": 4.3e+19, "valence_top_at": "Γ", "distance_to_the_next_valence_band_eV": 0.0}, "structure": {"cell": {"a": 6.722, "b": 11.627, "c": 8.03, "beta": 106.42}, "sites": [["K", "4g", 0, 0.1678, 0], ["Sc", "4h", 0, 0.3328, 0.5], ["Hf", "2c", 0, 0, 0.5], ["Se", "4i", 0.2645, 0, 0.3044], ["Se", "8j", 0.232, 0.1636, 0.6965]], "relaxed_in": "r²SCAN+rVV10", "starting_structure": "a calculated one from the Alexandria database"}, "ground_state": {"method": "r²SCAN+rVV10", "program": "dft", "energy_above_hull_meV_per_atom": 0, "magnetic_order": "none"}, "notes_on_the_results": {"notes": ["Two bands meet at the valence top, to within 5 meV."]}, "run_times": {"this_property": ["r²SCAN+rVV10 single point with band energies, 5 runs (11 atoms, 32 k-points): from 14 s (bands at 260 k-points) to 31 s (bands at 297 k-points) on 16 vCPUs, summing to 1.8 min.", "r²SCAN+rVV10 single point with band energies (11 atoms, 32 k-points, bands at 33 k-points): 20 s on 4 vCPUs (Intel Xeon).", "BoltzTraP2, band interpolation and Boltzmann transport (11 atoms, 5 bands, 605 irreducible k-points): 26 s on 4 vCPUs (Intel Xeon).", "Together these used 31 vCPU-minutes."]}}